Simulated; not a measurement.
{"material": "amorphous SiO₂/largely crystalline HfO₂ with an oxide layer of 50% Ba and 50% La", "family": "dipole layers between amorphous silica and largely crystalline hafnia", "design": {"dopant": "Ba", "codopant": "La", "share": 50}, "added_cations_1e14_per_cm2": {"Ba": 3.63, "La": 3.63}, "method": "Learned potentials made this structure. NEP89 quenched the two films, and PET-MAD relaxed them, and then, with every mass set to 25 u, melted the middle of the stack at 5000 K, held it at 3200 K for 4.5 ps, cooled it to 1400 K in 9 ps and then to 100 K, and relaxed it. r²SCAN at 500 eV (PAW, Γ point, dipole correction) then relaxed it for up to 12 steps, towards 0.12 eV/Å. Atoms tagged 0 stayed where the potentials put them, and those tagged 2 moved as one body. The undoped stacks' and crystalline oxides' values were calculated beforehand in the DFT code, with the same PAW files. A threshold shift is the vacuum step of a blank, which is the same stack with a layer of HfO₂, less this stack's.", "check_against_measurements": "This method missed its check: for six elements, differences between mean shifts were 0.32 V off, where 0.25 was allowed and predicting no change gives 0.44. That supports a large change's direction, and not its size. The other quantities are unchecked. No measured shift was compared for Ba.", "limits": "There is no silicon channel, gate metal or fixed charge, and the layer was put at the interface by hand. The potentials have no explicit long-range electrostatics. PET-MAD's energies favour large dipoles more than r²SCAN's do, so it probably exaggerates differences between layers. The slab's free faces can set its gap. The melt's height is fixed by an assumed volume for each oxide, which the added thickness mostly repeats.", "note": "This is one small glass. Its step scatters from glass to glass by 0.6 to 1.2 V, depending on the layer, so only the mean of many is a prediction. A state's shares are as the DFT code divides it among the atoms, and another division would give other shares.", "zero_of_the_shifts": "The blank only adds HfO₂ to HfO₂, which should shift nothing, yet its vacuum step lies 0.26 ± 0.05 V from that of the stack with no layer, for an unknown cause. So the zero of these shifts is unsure by about that much, and those from the blank were mostly more negative than the measured ones.", "threshold_shift_of_all_cells_V": {"mean": -1.017, "standard_error": 0.071, "cells": 128, "mean_from_the_stack_with_no_layer": -0.752}, "r2SCAN": {"vacuum_step_hafnia_less_silica_eV": -0.398, "slab_gap_eV": 3.782, "highest_filled_state_shares": {"Si": 0.03, "O": 0.96, "Hf": 0.0, "La": 0.0, "Ba": 0.0}, "lowest_empty_state_shares": {"Si": 0.0, "O": 0.42, "Hf": 0.58, "La": 0.0, "Ba": 0.0}, "threshold_shift_V": -0.974, "largest_force_left_eV_per_angstrom": 0.071, "dopants": {"Ba": {"effective_coordination_number": 5.21, "oxygen_bond_angstrom": 2.719, "share_of_its_oxygens_on_Si": 0.77, "share_of_its_oxygens_on_Hf": 0.36}, "La": {"effective_coordination_number": 5.48, "oxygen_bond_angstrom": 2.44, "share_of_its_oxygens_on_Si": 0.62, "share_of_its_oxygens_on_Hf": 0.57}}, "Si_O_Si_bridges": 38, "oxygens_on_one_Si": 19, "O_O_bonds": 0}, "structure_from_the_learned_potentials": {"cell_angstrom": [10.5, 10.5, 30.0], "elements": "Si Si Si O Si O Si O O O O Si Si Si Si O O Si O Si Si O O Si O Si O O Si O O Si O Si O Si Si O Si Si Si O O O O O O O O Si O O O O Si O O O O O O O O O O O O O O O O O O Hf Hf O O O O O O O O O Hf O O O O O O O O Hf O O O Hf O Hf O O Hf O Hf Hf Hf O O O Hf O O Hf Hf O O Hf O O Hf Hf O O O Hf Hf O O Hf Hf O Hf O O O O Hf Hf O O Hf O O La O La O O O La O Ba Ba O Ba O O La O Ba O", "tags": "101111000111011101011101101001101000010001110000010101001001000001010111211112112111222122212111221211221122222222112222112121111211212112121221111111111111111111", "positions_angstrom": [[3.428, 8.055, 12.653], [4.583, 10.281, 6.321], [4.496, 6.06, 10.679], [0.894, 0.497, 11.08], [7.462, 8.984, 15.585], [8.259, 4.028, 10.284], [7.96, 3.932, 8.707], [3.571, 0.845, 5.564], [2.392, 4.998, 7.826], [8.0, 10.449, 15.292], [5.741, 6.709, 9.894], [8.848, 5.155, 11.354], [2.43, 1.911, 6.08], [5.368, 2.779, 14.749], [5.37, 3.024, 10.483], [3.209, 0.815, 10.177], [4.439, 0.126, 7.924], [2.404, 6.784, 15.054], [9.932, 1.533, 7.58], [0.397, 4.323, 15.487], [9.955, 10.25, 10.922], [4.374, 6.77, 12.117], [4.771, 2.489, 9.102], [2.441, 0.153, 11.486], [4.72, 4.441, 10.892], [3.667, 1.329, 8.726], [3.124, 6.307, 9.92], [2.744, 3.464, 5.652], [8.448, 7.494, 6.878], [1.754, 0.494, 16.541], [2.736, 9.015, 11.523], [3.612, 7.319, 6.609], [2.224, 7.248, 13.456], [7.721, 10.218, 6.14], [0.664, 5.128, 5.96], [2.115, 6.365, 8.657], [6.062, 6.389, 8.347], [0.032, 3.29, 14.344], [2.249, 4.91, 6.201], [8.604, 1.15, 8.433], [9.87, 1.815, 5.976], [5.492, 1.422, 13.903], [10.345, 8.767, 10.329], [8.856, 6.621, 10.522], [9.361, 3.34, 5.639], [0.924, 1.578, 5.511], [7.606, 2.42, 8.249], [9.434, 7.773, 8.156], [8.337, 8.736, 5.838], [9.938, 7.389, 9.607], [4.711, 6.505, 7.487], [4.411, 3.979, 14.233], [7.852, 10.403, 7.753], [2.786, 0.875, 12.859], [9.651, 4.77, 6.382], [9.295, 4.494, 7.955], [0.701, 6.426, 9.375], [6.132, 10.405, 5.795], [3.072, 6.178, 5.552], [10.322, 4.889, 11.866], [4.128, 8.732, 6.022], [7.008, 7.414, 7.572], [8.808, 6.131, 6.048], [6.715, 4.896, 8.336], [2.352, 7.602, 7.618], [9.796, 5.534, 15.68], [8.712, 0.802, 5.397], [4.369, 8.843, 13.624], [2.51, 1.845, 7.708], [9.056, 0.702, 9.917], [7.768, 5.386, 12.532], [1.758, 5.264, 15.079], [8.552, 1.752, 24.53], [5.022, 7.426, 17.088], [8.732, 9.586, 18.519], [5.732, 7.272, 18.983], [1.636, 7.908, 15.911], [8.522, 3.503, 22.576], [3.974, 6.603, 15.438], [3.584, 6.263, 18.08], [0.867, 8.738, 24.603], [5.34, 3.516, 18.481], [1.976, 0.242, 19.059], [1.96, 5.701, 20.146], [4.676, 5.24, 23.06], [8.555, 8.744, 24.539], [8.519, 10.491, 22.584], [7.743, 7.742, 14.553], [5.796, 3.494, 22.763], [3.306, 1.745, 24.542], [8.525, 7.002, 22.574], [7.566, 2.777, 19.778], [0.552, 6.996, 22.774], [1.452, 3.634, 20.597], [4.685, 5.288, 20.941], [10.209, 5.216, 20.992], [3.308, 8.735, 24.53], [7.266, 6.993, 24.156], [1.102, 1.652, 21.135], [9.932, 5.248, 23.061], [2.493, 2.974, 19.015], [10.473, 3.203, 19.345], [7.26, 3.498, 24.156], [3.273, 6.974, 22.582], [6.755, 7.261, 20.726], [1.615, 10.219, 20.937], [9.932, 8.743, 23.073], [3.266, 10.497, 22.585], [3.267, 3.484, 22.576], [3.306, 5.231, 24.536], [9.932, 1.746, 23.068], [0.865, 1.746, 24.598], [0.862, 5.246, 24.594], [7.263, 10.495, 24.164], [3.702, 6.822, 20.027], [8.267, 8.338, 16.969], [0.544, 3.496, 22.777], [2.017, 10.492, 24.173], [6.116, 8.741, 24.588], [0.545, 10.493, 22.79], [8.828, 4.361, 19.657], [8.482, 6.171, 16.996], [6.111, 5.244, 24.585], [1.003, 3.497, 16.772], [8.552, 5.252, 24.527], [0.42, 7.123, 20.023], [5.817, 3.561, 20.372], [8.008, 8.594, 20.097], [9.403, 6.286, 18.82], [2.015, 6.988, 24.167], [1.807, 9.248, 17.512], [7.236, 5.322, 20.523], [4.675, 1.745, 23.066], [2.298, 8.318, 19.978], [6.113, 1.751, 24.589], [0.051, 8.899, 21.024], [6.522, 6.132, 16.466], [4.684, 8.739, 23.063], [0.976, 1.814, 18.012], [5.791, 10.495, 22.779], [4.926, 8.379, 21.002], [2.016, 3.492, 24.165], [5.798, 6.99, 22.765], [0.159, 8.465, 18.412], [7.187, 2.273, 17.346], [9.25, 10.025, 12.316], [3.532, 4.092, 17.176], [3.767, 9.038, 17.449], [8.319, 4.294, 17.685], [4.767, 2.204, 16.202], [6.177, 5.781, 14.113], [6.347, 2.261, 11.353], [9.849, 7.614, 13.221], [1.857, 3.528, 12.68], [9.809, 0.761, 18.151], [4.964, 10.457, 19.449], [7.116, 0.157, 18.246], [4.853, 1.938, 20.986], [4.005, 0.072, 15.001], [6.838, 3.436, 15.046], [8.178, 1.685, 13.327], [5.874, 8.963, 15.988]]}, "structure_after_r2SCAN": {"cell_angstrom": [10.5, 10.5, 30.0], "elements": "Si Si Si O Si O Si O O O O Si Si Si Si O O Si O Si Si O O Si O Si O O Si O O Si O Si O Si Si O Si Si Si O O O O O O O O Si O O O O Si O O O O O O O O O O O O O O O O O O Hf Hf O O O O O O O O O Hf O O O O O O O O Hf O O O Hf O Hf O O Hf O Hf Hf Hf O O O Hf O O Hf Hf O O Hf O O Hf Hf O O O Hf Hf O O Hf Hf O Hf O O O O Hf Hf O O Hf O O La O La O O O La O Ba Ba O Ba O O La O Ba O", "tags": "101111000111011101011101101001101000010001110000010101001001000001010111211112112111222122212111221211221122222222112222112121111211212112121221111111111111111111", "positions_angstrom": [[3.248, 8.062, 12.636], [4.583, 10.281, 6.321], [4.48, 6.098, 10.68], [0.827, 0.492, 10.994], [7.138, 9.003, 15.695], [8.218, 4.035, 10.3], [7.96, 3.932, 8.707], [3.571, 0.845, 5.564], [2.392, 4.998, 7.826], [7.794, 10.338, 15.181], [5.714, 6.752, 9.881], [8.627, 5.262, 11.369], [2.43, 1.911, 6.08], [4.956, 2.948, 14.659], [5.324, 3.04, 10.504], [3.178, 0.824, 10.168], [4.439, 0.126, 7.924], [2.053, 6.878, 15.016], [9.932, 1.533, 7.58], [-0.008, 4.425, 15.488], [9.88, 10.258, 10.945], [4.264, 6.824, 12.104], [4.771, 2.489, 9.102], [2.357, 0.173, 11.45], [4.718, 4.486, 10.839], [3.667, 1.329, 8.726], [3.114, 6.325, 9.91], [2.744, 3.464, 5.652], [8.448, 7.494, 6.878], [1.15, 0.664, 16.586], [2.647, 9.035, 11.473], [3.612, 7.319, 6.609], [2.009, 7.247, 13.381], [7.721, 10.218, 6.14], [0.664, 5.128, 5.96], [2.115, 6.365, 8.657], [6.062, 6.389, 8.347], [-0.305, 3.374, 14.337], [2.249, 4.91, 6.201], [8.604, 1.15, 8.433], [9.87, 1.815, 5.976], [5.285, 1.491, 14.049], [10.225, 8.743, 10.402], [8.703, 6.614, 10.386], [9.361, 3.34, 5.639], [0.924, 1.578, 5.511], [7.606, 2.42, 8.249], [9.434, 7.773, 8.156], [8.337, 8.736, 5.838], [9.891, 7.378, 9.622], [4.711, 6.505, 7.487], [4.118, 4.056, 13.831], [7.852, 10.403, 7.753], [2.631, 0.888, 12.843], [9.651, 4.77, 6.382], [9.295, 4.494, 7.955], [0.691, 6.446, 9.383], [6.132, 10.405, 5.795], [3.072, 6.178, 5.552], [10.076, 5.125, 12.0], [4.128, 8.732, 6.022], [7.008, 7.414, 7.572], [8.808, 6.131, 6.048], [6.715, 4.896, 8.336], [2.352, 7.602, 7.618], [9.396, 5.613, 15.698], [8.712, 0.802, 5.397], [4.116, 8.842, 13.677], [2.51, 1.845, 7.708], [9.0, 0.704, 9.921], [7.449, 5.545, 12.436], [1.367, 5.371, 15.095], [7.942, 1.989, 24.557], [4.558, 7.588, 17.117], [8.223, 9.822, 18.664], [5.15, 7.484, 19.039], [1.27, 8.066, 15.78], [7.912, 3.74, 22.603], [3.586, 6.638, 15.484], [3.0, 6.55, 18.091], [0.258, 8.975, 24.631], [4.773, 3.716, 18.545], [1.575, 0.409, 19.078], [1.409, 5.912, 20.161], [4.066, 5.477, 23.087], [7.946, 8.981, 24.567], [7.909, 10.728, 22.611], [7.552, 7.598, 14.898], [5.186, 3.73, 22.791], [2.696, 1.982, 24.569], [7.915, 7.239, 22.602], [7.016, 3.025, 19.804], [-0.058, 7.233, 22.802], [0.873, 3.884, 20.64], [4.128, 5.529, 20.973], [9.633, 5.465, 21.025], [2.698, 8.972, 24.557], [6.656, 7.23, 24.184], [0.495, 1.864, 21.09], [9.322, 5.485, 23.088], [1.961, 3.2, 19.109], [9.942, 3.482, 19.347], [6.651, 3.735, 24.183], [2.663, 7.211, 22.609], [6.162, 7.47, 20.786], [1.016, 10.436, 20.932], [9.322, 8.98, 23.1], [2.657, 10.734, 22.612], [2.658, 3.721, 22.604], [2.696, 5.468, 24.563], [9.323, 1.983, 23.096], [0.255, 1.983, 24.626], [0.253, 5.483, 24.621], [6.654, 10.732, 24.191], [3.134, 7.06, 20.054], [7.781, 8.506, 17.175], [-0.066, 3.733, 22.805], [1.407, 10.728, 24.201], [5.507, 8.978, 24.615], [-0.064, 10.73, 22.817], [8.288, 4.618, 19.645], [8.029, 6.38, 16.931], [5.501, 5.481, 24.613], [0.556, 3.626, 16.804], [7.943, 5.489, 24.554], [-0.123, 7.343, 20.036], [5.281, 3.798, 20.438], [7.316, 8.898, 20.188], [8.875, 6.525, 18.821], [1.406, 7.224, 24.194], [1.348, 9.436, 17.466], [6.684, 5.552, 20.541], [4.066, 1.982, 23.093], [1.735, 8.533, 20.096], [5.504, 1.988, 24.616], [-0.587, 9.137, 21.002], [6.026, 6.257, 16.571], [4.074, 8.976, 23.091], [0.492, 1.98, 18.132], [5.181, 10.732, 22.807], [4.335, 8.604, 21.04], [1.406, 3.729, 24.192], [5.188, 7.227, 22.792], [-0.281, 8.666, 18.404], [6.56, 2.595, 17.405], [9.186, 10.116, 12.353], [2.954, 4.328, 17.263], [3.337, 9.286, 17.362], [7.829, 4.51, 17.678], [4.17, 2.553, 16.074], [5.847, 5.86, 14.132], [6.24, 2.254, 11.419], [9.586, 7.709, 13.35], [1.581, 3.635, 12.701], [9.358, 0.948, 18.434], [4.539, 10.653, 19.528], [6.659, 0.395, 18.167], [4.31, 2.164, 21.022], [3.722, 0.143, 14.99], [6.387, 3.659, 15.057], [7.952, 1.687, 13.449], [5.527, 9.039, 15.958]]}, "run_times": ["melt and quench of 2 cells with the learned potential PET-MAD, 64 runs (162 atoms): 1,986 to 5,332 s each on 4 vCPUs (AMD EPYC, Intel Xeon).", "r²SCAN relaxation, 128 runs (162 atoms): 138 to 1,000 s each on 16 vCPUs (AMD EPYC, Intel Xeon).", "HSE06 single point, 4 runs (162 atoms): 457 to 751 s each on 16 vCPUs (AMD EPYC)."]}